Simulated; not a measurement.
{"material": "Fm-3m ThN(100) on Fd-3m HfW₂(100)", "family": "joints between two conductors", "design": {"substrate": "HfW2", "film": "ThN", "fit": 1}, "method": "One abrupt interface between two stoichiometric slabs in vacuum, at 0 K, with the film strained to the substrate. Indices are on the axes of each space group's standard setting. Each crystal was relaxed beforehand in r²SCAN+rVV10 in VASP. The learned potential PET-MAD ranked its faces and endings, and with D3 chose the arrangement, and but for magnetic metals and some other magnets set the film's thinning and inner displacements and each slab's far face, which DFT holds as they are. r²SCAN+rVV10 in our DFT code (PAW, 480 eV, dipole correction) relaxed up to 6 Å on each side of the interface, and the same atoms of each slab alone, for up to three pairs of endings. The values are those of the pair with the highest work of separation less the cost of its two cuts, which is the potential's less what the bare slabs gain in DFT.", "check_against_measurements": {"summary": "The works were compared with published values for 30 pairs. The 6 pairs of solid elements, whose values rest on estimated surface energies, were 0.27 J/m² off (root mean square), but the 24 of a metal on a carbide, nitride or boride, mostly measured as liquid drops and then raised by 28% (the median by which the solid metals' calculated surface energies exceed their liquids' measured surface tensions), were 1.3 J/m² too high on average, and their differences hardly beat predicting none (1.15 against 1.26 J/m²). The work functions of 41 faces, nearly all of elements, were 0.31 eV off, and 0.11 eV too low on average. Works between other compounds, and the distance, are unchecked. About a fifth of the library was added after this comparison: most of its magnets, ordered alloys and semimetals, every crystal of over 24 atoms, and those with Pr, Nd or a noble gas.", "properties": {"work of separation": {"bar": "missed, with an error in a change of 1.18 J/m², against a bar of 0.45 and 1.44 for predicting no change", "least_change_taken_as_resolved": "1.45 J/m²"}, "contact potential": {"bar": "missed, with an error in a change of 0.41 eV, against a bar of 0.30 and 0.82 for predicting no change", "least_change_taken_as_resolved": "0.45 eV"}}}, "warnings": ["Nothing tests how far the two crystals would react in time, or whether this interface could be grown. Other faces, endings or oxygen contents can give very different values."], "substrate": {"formula": "HfW2", "space_group": "Fd-3m", "lattice_lengths_A": [7.558, 7.558, 7.558], "face": "(100)", "cells_in_the_ending": 1, "outer_planes_before_relaxing": "W₂, Hf at 0.9 Å, W₂ at 1.9 Å, Hf at 2.8 Å", "on_the_relaxed_bare_face": "each element's outermost atom lies at a depth of 0.0 Å for W and 0.8 Å for Hf", "bare_work_function_eV": 4.2}, "film": {"formula": "ThN", "space_group": "Fm-3m", "lattice_lengths_A": [5.16, 5.16, 5.16], "face": "(100)", "cells_in_the_ending": 1, "outer_planes_before_relaxing": "ThN, ThN at 2.6 Å", "on_the_relaxed_bare_face": "each element's outermost atom lies at a depth of 0.0 Å for Th and 0.1 Å for N", "note": "The lattice lengths are the unstrained crystal's, and the bare levels the strained film's.", "bare_work_function_eV": 2.64}, "fit": "2 cells of ThN(100) on 1 of HfW₂(100), with [010] along [011], in 28.6 Å² and 41 atoms; the film is strained by +3.6% and +3.6% in the plane and −2.1% along its normal", "values": {"work_of_separation_J_per_m2": 3.44, "shortest_distance_across_A": 2.08, "contact_potential_eV": -1.56}, "standard_errors": {"work_of_separation_J_per_m2": 0.01, "contact_potential_eV": 0.14, "shortest_distance_across_A": 0.03}, "definitions": {"work_of_separation_J_per_m2": "The energy to part the interface into two relaxed slabs, with the film still strained.", "shortest_distance_across_A": "The shortest distance between an atom of the substrate and one of the film.", "contact_potential_eV": "The film's work function less the substrate's, on the bare faces that join.", "standard_errors": "Rough allowances for tied endings, a field in a slab, charge in r²SCAN's bands or a semimetal's gap on the k-mesh. They aren't statistical, and leave out the method's own error."}, "search": ["the learned potential PET-MAD, with D3's dispersion, relaxed 32 placings of 2 pairs of endings, and has a work of separation of 3.24 J/m² for this one", "HfW₂ ends, before relaxing and in one cell of its face, in W₂, Hf at 0.9 Å, W₂ at 1.9 Å, Hf at 2.8 Å", "ThN ends, before relaxing and in one cell of its face, in ThN, ThN at 2.6 Å"], "other_endings": ["in the same DFT with HfW₂ ending in Hf, W₂ at 0.9 Å, Hf at 1.9 Å, W₂ at 2.8 Å, which ranks 0.02 J/m² behind: contact potential −1.27 eV and work of separation 3.42 J/m², with a bare work function of 3.92 eV for HfW₂ and N–Hf nearest across (its joined cell's furthest atom, of W, moved 0.45 Å)", "another pair of endings ties with the first, in this ranking or in the potential's alone, so its values could have come first"], "bonding": "shortest distance across 2.08 Å (N–W, the film's atom first); contacts within 1.17 times their covalent radii and 0.7 Å of both atoms' shortest: N–W 7.0 per nm² at 2.08 Å", "structure": {"cell_A": [[5.344, 0.0, 0.0], [0.0, 5.344, 0.0], [0.0, 0.0, 38.4]], "symbols": "Hf W W Hf W W Hf W W Hf W W Hf W W Hf W W Hf W W Th N Th N Th N Th N Th N Th N Th N Th N Th N Th N", "substrate_atoms": 21, "positions_from_the_learned_potential_A": [[0.01, 2.67, 7.27], [2.68, 1.33, 7.99], [2.68, 4.02, 7.98], [0.01, 5.34, 8.92], [1.34, 2.67, 9.85], [4.01, 2.67, 9.85], [2.67, 5.34, 10.78], [0.0, 4.01, 11.74], [0.0, 1.33, 11.74], [2.67, 2.67, 12.69], [4.01, 0.0, 13.63], [1.34, 0.0, 13.63], [5.34, 2.67, 14.59], [2.69, 1.34, 15.52], [2.65, 4.0, 15.52], [5.34, 5.34, 16.46], [1.32, 2.7, 17.46], [4.02, 2.64, 17.47], [2.68, 0.0, 18.17], [4.84, 4.14, 19.37], [0.51, 1.2, 19.37], [4.01, 1.33, 31.13], [4.01, 4.01, 31.07], [4.01, 4.01, 28.68], [4.01, 1.33, 28.82], [4.01, 1.34, 26.22], [4.01, 4.01, 26.22], [4.03, 4.01, 23.75], [4.02, 1.33, 23.76], [3.82, 1.38, 21.27], [4.14, 3.94, 21.31], [1.34, 4.0, 31.13], [1.34, 1.34, 31.07], [1.34, 1.33, 28.68], [1.34, 4.01, 28.82], [1.34, 4.01, 26.22], [1.34, 1.34, 26.22], [1.32, 1.33, 23.75], [1.33, 4.03, 23.76], [1.53, 3.96, 21.27], [1.2, 1.39, 21.31]], "relaxed_positions_A": [[0.01, 2.67, 7.27], [2.68, 1.33, 7.99], [2.68, 4.02, 7.98], [0.01, 5.34, 8.92], [1.34, 2.67, 9.85], [4.01, 2.67, 9.85], [2.67, 5.34, 10.78], [0.0, 4.01, 11.74], [0.0, 1.33, 11.74], [2.67, 2.67, 12.69], [4.01, 0.0, 13.63], [1.34, 0.0, 13.63], [5.34, 2.67, 14.59], [2.68, 1.35, 15.52], [2.66, 4.0, 15.52], [5.34, 5.34, 16.43], [1.32, 2.7, 17.46], [4.02, 2.64, 17.46], [2.67, -0.0, 18.17], [4.85, 4.13, 19.39], [0.5, 1.21, 19.39], [4.01, 1.33, 31.23], [4.01, 4.01, 31.17], [4.01, 4.01, 28.77], [4.01, 1.33, 28.92], [4.01, 1.34, 26.32], [4.01, 4.01, 26.32], [4.02, 4.01, 23.82], [4.06, 1.28, 23.82], [3.85, 1.38, 21.35], [4.18, 3.94, 21.35], [1.34, 4.0, 31.23], [1.34, 1.33, 31.17], [1.34, 1.33, 28.77], [1.34, 4.01, 28.92], [1.34, 4.01, 26.32], [1.34, 1.34, 26.32], [1.32, 1.33, 23.82], [1.28, 4.07, 23.82], [1.49, 3.97, 21.35], [1.16, 1.4, 21.35]], "largest_force_eV_per_A": 0.03}, "run_times": ["structure search with the learned potential PET-MAD and D3 (41 atoms): 92 s on 16 vCPUs (AMD EPYC).", "r²SCAN+rVV10 relaxation of a slab in our DFT code, 3 runs (20 to 41 atoms): 207 to 889 s each on 16 vCPUs (Intel Xeon).", "r²SCAN+rVV10 single point of a slab in our DFT code, 3 runs (20 to 41 atoms): 93 to 320 s each on 16 vCPUs (Intel Xeon).", "r²SCAN+rVV10 relaxation of a slab in our DFT code, 2 runs (21 atoms): 44 to 68 s each on 16 vCPUs (AMD EPYC, Intel Xeon).", "r²SCAN+rVV10 single point of a slab in our DFT code, 2 runs (21 atoms): 50 to 51 s each on 16 vCPUs (Intel Xeon)."]}